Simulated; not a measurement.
{"material": "amorphous As₃₅Te₆₅", "family": "infrared chalcogenide glasses", "design": {"base": "Te", "second": "As", "second_percent": 35, "third": null, "third_percent": 0, "fourth": null, "fourth_percent": 0}, "nominal_atomic_percent": {"As": 35.0, "Te": 65.0}, "method": "A learned potential (a NEP) made 4 melts of about 99 atoms at 1400 K. The DFT code then cooled them on r²SCAN+rVV10's own forces, from 1200 to 300 K at 14 K/ps under 0.3 GPa, at Γ, with large-core PAW datasets, a cutoff of 300 eV, a smearing of 0.15 eV, steps of 12 fs and a loose convergence of the electrons. It then relaxed the atoms and the volume at 0 K, with its usual datasets. The load was chosen to bring six trial glasses near their measured densities when a learned potential cooled them. So fast a quench leaves more disorder than a real glass has, and the composition may really crystallise or unmix. The DFT code calculated the cells in r²SCAN+rVV10 at Γ, without spin. A cell counts as relaxed if no force is over 0.15 eV/Å. A learned potential proposes how the ions follow a strain or a field, and directions in which it slides are pinned. That can leave one cell's modulus a fifth too high. The moduli are Voigt's averages, an upper bound. Neighbours are counted within 0.4 Å of the sum of their covalent radii but not across four-membered rings, and their means are over the atoms. The mean bond length averages each kind of bond's median. The formation energy is from the elements' crystals, in the same build and at the same cutoff but on their own k-meshes, with no correction. The electrons' responses are plain r²SCAN's. ε∞ and the Born charges are by perturbation theory, on a shifted 2×2×2 mesh. The spectrum is the DFT code's, of independent electrons on a 2×2×2 mesh, with the empty bands raised by HSE06's shift. Tauc's line is fitted where α is 100,000 to 400,000 per cm. The index is at 1550 nm, from that spectrum alone. The index leaves out the defects' absorption, below the Tauc gap or under 0.25 eV in r²SCAN. From that cut up to the foot of the range of Tauc's fit, or to 0.2 eV above the cut if that is higher, ε₂ is capped by a curve of Tauc's form, (1 − cut/E)², which is scaled to meet the spectrum there, so that ε₂ falls to zero with no step. That shape is a choice. The index's standard error holds the cut and the cap still. A nearly gapless cell's index can be a fifth from the others'. In plain r²SCAN the mean gap of the cells is 0.80 eV at Γ, but 0.59 eV on the spectrum's mesh, so a gap at Γ can overstate a cell's band gap.", "check_against_measurements": "None of these values has been checked against measurements.", "density_g_per_cm3": {"mean": 5.324, "standard_error": 0.023, "cells": 4}, "youngs_modulus_gpa": null, "refractive_index": {"mean": 3.997, "standard_error": 0.047, "cells": 4}, "static_dielectric_constant": {"mean": 21.3, "standard_error": 0.211, "cells": 4}, "tauc_gap_ev": {"mean": 0.86, "standard_error": 0.014, "cells": 4}, "mean_coordination": {"mean": 2.395, "standard_error": 0.004, "cells": 4}, "mean_bond_length_angstrom": {"mean": 2.663, "standard_error": 0.002, "cells": 4}, "formation_energy_ev_per_atom": {"mean": 0.112, "standard_error": 0.001, "cells": 4}, "reuss_lower_bound_on_youngs_modulus_gpa": null, "neighbours": {"As": {"As": {"number": 1.014, "median_distance_angstrom": 2.488}, "Te": {"number": 2.0, "median_distance_angstrom": 2.647}}, "Te": {"As": {"number": 1.074, "median_distance_angstrom": 2.647}, "Te": {"number": 0.988, "median_distance_angstrom": 2.794}}}, "spectrum": {"note": "Near and below the gap it includes the defect states that so fast a quench leaves. There one cell's transition can dominate, and so coarse a mesh can exaggerate it.", "photon_energy_ev": [0.4, 0.9, 1.4, 1.9, 2.4, 2.9, 3.4, 3.9], "epsilon_2": [0.0, 0.3, 6.844, 13.446, 16.118, 16.02, 14.58, 12.313]}, "each_cells_hse06_gap_between_levels_at_gamma_ev": [1.229, 0.929, 1.083, 1.143], "hse06_shift_of_the_spectrum_ev": 0.345, "each_cells_refractive_index": [3.877, 4.096, 4.038, 3.974], "notes_on_the_results": {"why_null": "Values of youngs_modulus_gpa and reuss_lower_bound_on_youngs_modulus_gpa that aren't known to be sound are left out.", "remarks": ["HSE06's highest filled and lowest empty levels at Γ may be a defect's.", "HSE06's shift is how much further apart it puts the six levels on each side of the gap, on average, than r²SCAN does.", "Tauc's line is fitted to the cells' mean r²SCAN spectrum of independent electrons, raised by HSE06's shift, where α is 100,000 to 400,000 cm⁻¹.", "The cells that have a spectrum have a mean density of 5.324 g/cm³.", "The index depends on the place and the shape of its cut. With a linear ramp from 0.2 eV below the cut to 0.2 eV above it, in place of the cap, it would be 3.998."]}, "run_times": ["melt and quench on a learned NEP in LAMMPS, and an anneal on PET-MAD-S 1.6, of which only 4 hot melts are used here, 6 runs (97 to 102 atoms): 1,235 to 1,303 s each on 4 vCPUs (AMD EPYC).", "r²SCAN+rVV10 dynamics in the DFT code, for one of a quench's four stages, 16 runs (97 to 102 atoms): 158 to 215 s each on one H100.", "r²SCAN+rVV10 relaxation, 4 runs (97 to 102 atoms): 115 to 638 s each on 8 vCPUs (AMD EPYC, Intel Xeon).", "r²SCAN optical spectrum and HSE06 levels in the DFT code, 4 runs (97 to 102 atoms): 138 to 212 s each on 16 vCPUs (AMD EPYC, Intel Xeon).", "r²SCAN+rVV10 elastic constants in the DFT code, with the ions' moves proposed by the learned potential PET-MAD-S 1.6, 4 runs (97 to 102 atoms): 270 to 950 s each on 16 vCPUs (AMD EPYC, Intel Xeon).", "r²SCAN response to a field in the DFT code, 4 runs (97 to 102 atoms): 24 to 45 s each on one H100.", "r²SCAN+rVV10 force constants in the DFT code, along moves proposed by the learned potential PET-MAD-S 1.6, 4 runs (97 to 102 atoms): 157 to 196 s each on 16 vCPUs (AMD EPYC)."]}